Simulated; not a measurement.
{"formula": "C12H12N2", "space_group": "P-1", "property": "band gap", "method": {"name": "HSE06, without phonons or spin–orbit coupling, but for the values that name the coupling", "program": "dft", "known_error": ""}, "notes": ["Coordinates of k are in the reciprocal axes of the conventional cell."], "structure": {"cell": {"a": 5.789, "b": 7.872, "c": 10.412, "alpha": 95.81, "beta": 90.9, "gamma": 95.17}, "sites": [["C", "2i", 0.0181, 0.2943, 0.0911], ["C", "2i", 0.0744, 0.3437, 0.3214], ["C", "2i", 0.1439, 0.2695, 0.2003], ["C", "2i", 0.1726, 0.6091, 0.8984], ["C", "2i", 0.2231, 0.5366, 0.7765], ["C", "2i", 0.2689, 0.1002, 0.649], ["C", "2i", 0.3013, 0.7748, 0.2397], ["C", "2i", 0.3213, 0.0738, 0.7758], ["C", "2i", 0.3539, 0.7499, 0.3671], ["C", "2i", 0.376, 0.2175, 0.4392], ["C", "2i", 0.431, 0.1888, 0.5765], ["C", "2i", 0.4639, 0.863, 0.1681], ["H", "2i", 0.0707, 0.2399, -0.0027], ["H", "2i", 0.1509, 0.4021, 0.5137], ["H", "2i", 0.1009, 0.0511, 0.6059], ["H", "2i", 0.1332, 0.7246, 0.1976], ["H", "2i", 0.195, 0.0022, 0.83], ["H", "2i", 0.2743, 0.5864, 0.9819], ["H", "2i", 0.2267, 0.6826, 0.4235], ["H", "2i", 0.294, 0.1968, 0.1937], ["H", "2i", 0.3666, 0.457, 0.7633], ["H", "2i", 0.3309, 0.0935, 0.3827], ["H", "2i", 0.4236, 0.8824, 0.0687], ["H", "2i", 0.4692, 0.7223, 0.6032], ["N", "2i", 0.1044, 0.5572, 0.669], ["N", "2i", 0.1807, 0.3198, 0.4339]], "relaxed_in": "r²SCAN+rVV10", "starting_structure": "a measured one from the Crystallography Open Database"}, "values": {"band_gap_eV": 3.95, "gap_type": "direct", "valence_top_at": "zone-boundary point k = (0.5, −0.5, 0)", "conduction_bottom_at": "zone-boundary point k = (0.5, −0.5, 0)", "least_direct_gap_eV": 3.95, "band_gap_with_spin_orbit_eV": 3.95}, "ground_state": {"method": "r²SCAN+rVV10", "program": "dft", "energy_above_hull_meV_per_atom": 158, "band_gap_eV": 3.15, "magnetic_order": "none"}, "notes_on_the_results": {"notes": ["Spin–orbit coupling doesn't change the gap in r²SCAN on this structure, and so is taken not to change HSE06's.", "The remaining notes are on the crystal's structure and ground state.", "Its volume ends 5% smaller than in the measured structure from which it began. The calculation leaves out thermal and zero-point expansion."]}, "run_times": {"this_property": ["HSE06 single point with band energies (52 atoms, 12 k-points, bands at 4 k-points): 19 s on 16 vCPUs (AMD EPYC).", "r²SCAN single point, 2 runs (52 atoms): 7 s (24 k-points) and 30 s (96 k-points) on 16 vCPUs.", "r²SCAN single point with band energies, 3 runs (52 atoms, 24 k-points): from 11 s (bands at 30 k-points) to 20 s (bands at 45 k-points) on 16 vCPUs, summing to 47 s.", "r²SCAN+SOC single point with band energies (52 atoms, 24 k-points, with a search for the band edges over many further k-points): 20 s on 16 vCPUs (AMD EPYC).", "Together these used 33 vCPU-minutes.", "Of these, the runs added for a study of the band edges with spin–orbit coupling (methods run: r²SCAN, r²SCAN+SOC) used 28 vCPU-minutes.", "A calculation may also rest on runs that weren't added for it."]}}